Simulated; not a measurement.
{"formula": "NdPtGe2", "space_group": "Immm", "property": "optical response and colour of a metal", "method": {"name": "r²SCAN", "program": "our DFT code", "known_error": "In our tests on 21 metals, its reflectance near 633 nm missed the measured one by 4 percentage points in the median, but by 19 to 28 in copper, TiN and AuAl₂, and in an earlier test by 38 in VN."}, "notes": ["The spectrum is that of independent particles, without local fields or spin–orbit coupling. The free electrons' damping isn't calculated, but taken as 0.1 eV. The transitions between bands are smeared by 0.1 eV, and their lifetimes, which would smooth peaks and dips, are left out.", "A reflectance is a flat surface's at normal incidence, and the colour is that of its mirror reflection in daylight. They and ε are means over polarisations. The film is free-standing and has that mean ε, and the sunlight is AM1.5G. The sphere is far smaller than the wavelength, and a value for a range is a mean over photon energy.", "The 4f electrons of Nd are held in the core, so every transition from or to them is missing.", "The lowest plasmon is taken as the first energy at which ε₁ rises through zero with an ε₂ under 2, or under 5 if that zero is sharp. The strongest peak of energy loss can lie far higher. Over 8 eV ε₁ often grazes zero, so the plasmon can be many eV wide, and another zero could have counted. Its energy hasn't been tested against measurement.", "The remaining notes are on the crystal's structure and ground state.", "Nd is calculated as trivalent, with its 4f electrons held in the core, so their moment and levels are left out. Its PAW file is pslibrary's, regenerated with an added f projector that was set by agreement with VASP.", "The ground state's values with spin–orbit coupling are our DFT code's without it, plus the changes that VASP finds in r²SCAN, since our DFT code can't add it with our PAW files that hold 4f electrons in the core."], "caution": "The crystal's structure or ground state is in some doubt; see the notes after the results.", "structure": {"cell": {"a": 4.432, "b": 8.806, "c": 16.556}, "sites": [["Nd", "4g", 0, 0.2422, 0], ["Nd", "4i", 0, 0, 0.2025], ["Pt", "8l", 0, 0.2461, 0.3505], ["Ge", "4i", 0, 0, 0.4264], ["Ge", "4j", 0.5, 0, 0.0742], ["Ge", "8l", 0, 0.3493, 0.1989]], "relaxed_in": "r²SCAN", "starting_structure": "a calculated one from the Materials Project"}, "values": {"unscreened_plasma_energy_of_free_electrons_eV": 3.45, "least_unscreened_plasma_energy_over_polarisations_eV": 2.53, "polarisation_of_plasmon_and_onset": "along a", "lowest_plasmon_eV": 15.7, "interband_onset_eV": null, "reflectance_percent": {"450 nm": 48, "550 nm": 48, "633 nm": 49, "650 nm": 49}, "permittivity_at_633_nm": {"ε1": 5.1, "ε2": 18}, "interband_ε2": {"0.5 eV": 36, "0.75 eV": 32, "1 eV": 19, "1.25 eV": 19, "1.5 eV": 19, "2 eV": 18, "3 eV": 16, "5 eV": 9.9}, "colour_CIELAB": {"L*": 75, "a*": -1, "b*": 0, "C*": 1}, "sunlight_absorbed_by_an_opaque_piece_percent": 49, "daylight_through_a_10_nm_film_percent": 24, "width_of_hyperbolic_range_eV": 0.0, "absorption_of_a_small_sphere_in_water_um2_per_um3": {"400 to 700 nm": 12, "700 to 1350 nm": 5.9}, "mean_interband_ε2_from_800_to_2500_nm": 24}, "ground_state": {"method": "r²SCAN", "program": "our DFT code", "energy_above_hull_meV_per_atom": 0, "magnetic_order_without_4f_moments": "none"}, "notes_on_the_results": {"notes": ["The free electrons' plasma energy is 3.45 eV (4.1 along a, 2.5 along b and 3.6 along c). The plasmon is given for light polarised along a, where the crystal conducts best. That polarisation's ε₁ first rises through zero at 1.19 eV, but with an ε₂ of 13 that is too damped to count as a plasmon. The lowest zero that is sharp, or has little loss, is the plasmon at 15.70 eV.", "For light polarised along a, the ε₂ of the transitions between bands is already over 1 at 0.3 eV, the lowest energy that is looked at, so no onset is given. A clear window, in which it stays under 1 just above the plasmon, is looked for only where the plasmon lies under 5 eV.", "At 633 nm, by axis, ε is 8.4 + 14i along a, 6.4 + 22i along b and 0.54 + 20i along c. Depending on the polarisation, it reflects 42% along a, 51% along b and 53% along c, a contrast of 11 points.", "The absorption of a small sphere of it in water has no strong, clear peak between 0.5 and 5 eV, but rises to 50 μm² per μm³ by 5 eV. The sphere's plasmon needs ε₁ near −3.5 and a small ε₂.", "From 3.62 eV to 4.56 eV, ε₁ is negative for one polarisation and positive for another, and that is the widest of several such stretches. But to count as hyperbolic it has to be larger in size than ε₂ in both, and no such range is 0.05 eV wide. Within that stretch it comes nearest at 3.77 eV, where ε is 1.3 + 14i along a, −1.4 + 14i along b and −0.48 + 12i along c.", "The remaining notes are on the crystal's structure and ground state.", "Learned potentials relaxed some other structures of this formula and put them higher, and DFT didn't calculate them, so one may still be lower."]}, "run_times": {"this_property": ["Our DFT code, r²SCAN single point with independent-particle optics (16 atoms, 192 k-points, 96-point k-mesh for the optics, 249 bands, k·p interpolation between the k-points): 3.7 min on 4 vCPUs (AMD EPYC)."]}}